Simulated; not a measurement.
{"series": "Selective deposition: each precursor on hydroxylated monoclinic HfO₂(-111), with 2.3 terminal OH and 2.3 bridging OH per nm²", "what_changes": "the precursor", "about": "These values are gathered from the members' own records, and the series may have further members that aren't given here. A pair of members is compared in the methods that have both. The methods disagree on it if two put it in opposite orders, each by more than any stated margin, and it's otherwise too close to tell if one is within that margin. Signs are counted likewise. A percentage is null where the mean size is within the margin. Agreement between methods doesn't show that they're right.", "quantities": [{"quantity": "the whole molecule's adsorption energy, in eV", "methods_and_checks": ["Plane-wave PAW DFT on slabs in the DFT code. Learned potentials proposed the structures, r²SCAN+rVV10 converged them, and any other method is a single point on those. Energies have no zero-point terms. The fastest of the searched reactions is taken for each member, by transition-state theory at 250 °C and 10 Pa, so its sort can change along the series. No rate can exceed the gas's collisions with a site. A star marks what is bound to the surface, and an amorphous face is one small patch, whose sites may not be typical. A product can fall back until its by-product leaves, or until a further step uses it up, which is assumed to take a second. An H atom that splits off an arriving molecule on a metal is assumed not to return. This method's transition states missed our check against measurements: r²SCAN+rVV10 put 18 of 19, mostly of small molecules on silicon and metals, lower against the gas than experiments do, and was off by 0.38 eV on average (76% of their mean size, or 3.7 decades in a rate at 250 °C), and rev-vdW-DF2 by 0.30 eV (59%). A second check judged r²SCAN+rVV10's mean errors by pass marks that we fixed beforehand. Its measurements are mostly of small molecules, and its desorptions mostly of weakly bound ones, near 200 K. The 55 free-energy barriers to desorption from metals were 22% off, mostly too high, which passes, but is no better than guessing one value for all (rev-vdW-DF2 was 30% off, mostly too low, and misses). Without Au and Ag r²SCAN+rVV10's error is 32%, which would miss. The 31 on bare oxides and graphite were 18% off, which passes (rev-vdW-DF2 was 29% off, and misses). The 20 prefactors of desorption were 1.5 decades off, mostly too high, which only just passes, but is no better than guessing one value for all. The 16 free-energy barriers to a first reaction on metals were 26% off, mostly too low, which misses (rev-vdW-DF2 was 26% off, mostly too low, and misses). The 14 free-energy barriers to a layer's decomposition on metals were 51% off, mostly too high, which misses, and is no better than guessing one value for all (rev-vdW-DF2 was 50% off, and misses). The worst was four times too high, in a perfect layer that left its fragments no free site, and 3 more layers gave no value. The 10 chances that a precursor reacts at a collision were 4.2 decades off, too high in 8, which misses, and is no better than guessing one value for all (rev-vdW-DF2 was 4.0 decades off, too high in 8, and misses). About half of those references are our estimates from the dose that saturates a face, whereas the calculation is for its best site. The 12 chances that H₂ or CH₄ reacts at a collision with a metal were 1.6 decades off, too high in 12, which passes (rev-vdW-DF2 was 1.0 decades off, too high in 10, and passes). The 43 full layers' densities were 27% off, which misses. On metals the outcome was right for 42 of 43 molecules that react on heating, and 18 of 27 that leave whole, which misses. Another 5 of its slowest cases hadn't ended. No rate was checked for a precursor of Mo, Ru or Hf, on a native oxide, or for any precursor on a layer. These are calculated steps on ideal slabs, and no forecast of whether or where a film grows, even where the methods agree. A rule that we built on such steps called 22 of 50 published cases of selective deposition rightly (44%), where always saying “no selectivity” gets 25."], "members": [{"member": "HfCl₄ [hafnium tetrachloride]", "r²SCAN+rVV10": -3.03, "rev-vdW-DF2": -2.48, "optB88-vdW": -2.67, "HSE06-D3(BJ)": -3.24, "ωB97M-V": -3.2}, {"member": "HfCp(NMe₂)₃ [(cyclopentadienyl)tris(dimethylamido)hafnium]", "r²SCAN+rVV10": -1.5, "rev-vdW-DF2": -1.07, "optB88-vdW": -1.4, "HSE06-D3(BJ)": -1.64, "ωB97M-V": -1.64}, {"member": "MoCl₅ [molybdenum pentachloride]", "note": "The face has rearranged under the bound molecule, in that 1 of its Hf–O and 1 of its O–H bonds parted. The binding includes that, and no barrier to it was searched for. D3's coefficients for Mo switch near these structures, by a step of about 0.11 eV for each such atom, so HSE06-D3(BJ)'s values are less sure.", "r²SCAN+rVV10": -3.24, "rev-vdW-DF2": -2.77, "optB88-vdW": -3.01, "HSE06-D3(BJ)": -3.59, "ωB97M-V": -3.44}, {"member": "MoOCl₄ [tetrachlorooxomolybdenum]", "note": "One of the face's protons moved to, or well towards, another atom under the bound molecule. The binding includes that, and no barrier to it was searched for. The bound molecule has a bond far longer than in the gas (Mo–Cl, by 20%), so it's only loosely called whole. D3's coefficients for Mo switch near these structures, by a step of about 0.11 eV for each such atom, so HSE06-D3(BJ)'s values are less sure.", "r²SCAN+rVV10": -2.6, "rev-vdW-DF2": -2.17, "optB88-vdW": -2.39, "HSE06-D3(BJ)": -2.85, "ωB97M-V": -2.73}, {"member": "MoO₂Cl₂ [dichlorodioxomolybdenum]", "r²SCAN+rVV10": -2.4, "rev-vdW-DF2": -1.89, "optB88-vdW": -2.06, "HSE06-D3(BJ)": -2.44, "ωB97M-V": -2.41}, {"member": "Ru(EtCp)₂ [bis(ethylcyclopentadienyl)ruthenium]", "r²SCAN+rVV10": -1.15, "rev-vdW-DF2": -0.87, "optB88-vdW": -1.16, "HSE06-D3(BJ)": -1.29, "ωB97M-V": -1.2}, {"member": "RuCp₂ [bis(cyclopentadienyl)ruthenium]", "r²SCAN+rVV10": -0.85, "rev-vdW-DF2": -0.65, "optB88-vdW": -0.83, "HSE06-D3(BJ)": -0.97, "ωB97M-V": -0.91}, {"member": "RuO₄ [ruthenium tetroxide]", "r²SCAN+rVV10": -1.52, "rev-vdW-DF2": -1.07, "optB88-vdW": -1.23, "HSE06-D3(BJ)": -1.19, "ωB97M-V": -1.13}]}, {"quantity": "the energy of the fastest reaction's top, from the reactants, in eV"}, {"quantity": "the fastest reaction's barrier from the bound molecule, in eV"}, {"quantity": "the fastest reaction's effective free-energy barrier G at 250 °C and 10 Pa, in eV, such that its rate for a site is (kT/h) exp(−G/kT)"}]}